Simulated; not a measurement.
{"formula": "Ca6Au2Sn7", "space_group": "C2/m", "property": "Mössbauer parameters", "of": {"nucleus": "197Au"}, "method": {"name": "r²SCAN", "program": "dft", "known_error": "Those of linear gold(I) were 11 to 38% too small, and those of square-planar gold(III) up to 1.9 mm/s off, most of all where the measured one is near zero."}, "notes": ["Spin–orbit coupling is left out, which can move the gradients at and beside Au and Sn. In our tests it moved some heavy elements' by next to nothing, and Bi's in Bi₂Se₃ by over half.", "The line was fitted to shifts from −1.47 to +2.45 mm/s, so one outside that range may be further off."], "structure": {"cell": {"a": 14.525, "b": 4.599, "c": 12.551, "beta": 94.37}, "sites": [["Ca", "4i", 0.1968, 0, 0.7926], ["Ca", "4i", 0.3663, 0, 0.4952], ["Ca", "4i", 0.4587, 0, 0.7966], ["Au", "4i", 0.1759, 0, 0.1174], ["Sn", "2a", 0, 0, 0], ["Sn", "4i", 0.01, 0, 0.6176], ["Sn", "4i", 0.1823, 0, 0.3353], ["Sn", "4i", 0.3484, 0, 0.0235]], "relaxed_in": "r²SCAN", "starting_structure": "a guess, made by putting other elements into another crystal's structure, and relaxing or resizing it with learned potentials"}, "values": {"sites": {"Au": {"isomer_shift_mm_per_s": null, "quadrupole_splitting_mm_per_s": -1.58, "Vzz_1e21_V_per_m2": -14.0, "asymmetry": 0.62, "Vzz_axis": "towards a neighbouring Sn"}}}, "ground_state": {"method": "r²SCAN", "program": "dft", "energy_above_hull_meV_per_atom": 35, "magnetic_order": "none"}, "notes_on_the_results": {"notes": ["The parameters are for atoms at rest. Velocities are for the γ ray of 77.3 keV. The splitting has the sign of eQVzz, for the ground level's tabulated quadrupole moment Q of +547 mb (Stone, IAEA, INDC(NDS)-0833, 2021).", "At Au the isomer shift comes out as +3.32 mm/s.", "By Löwdin's projections in the DFT code, Au's d orbitals hold 9.63 electrons, and dxy + dx²−y² − (dxz + dyz)/2 − dz² is −0.02, with z along the axis of Vzz. These counts move charge from anions to cations, so they compare only between sites with like neighbours, and to about 0.03 electron. A positive imbalance makes Vzz more positive, but uneven p orbitals, which aren't counted, often outweigh it.", "The isomer shift is against a source in Pt, from the density at the nucleus by a straight line that is fitted to the measured shifts of 12 sites. It misses those by nearly a fifth of their range, so the shift isn't given as a value."]}, "run_times": {"this_property": ["r²SCAN single point with electric field gradients (15 atoms, 540 k-points): 68 s on 16 vCPUs (Intel Xeon).", "r²SCAN single point with electric field gradients on a coarser k-mesh as a check (15 atoms, 225 k-points): 2.2 min on 4 vCPUs (Intel Xeon).", "r²SCAN single point (15 atoms, 225 k-points): 28 s on 16 vCPUs (AMD EPYC).", "Together these used 34 vCPU-minutes."]}}